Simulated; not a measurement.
{"formula": "RbCoF3", "space_group": "Pm-3m", "property": "the optical frequencies, with the atoms that move in each", "method": {"name": "lattice dynamics at Γ, starting from the crystal as relaxed in optB88-vdW", "program": "VASP 6.6.1", "run_in": "optB88-vdW", "as_run": ["VASP calculated the vibrations at Γ from displacements in optB88-vdW, for the relaxed crystal, in its magnetic order and averaged over that order's domains."], "in_general": "The harmonic frequencies at the zone centre of the primitive cell are calculated in the ground state's own method and magnetic order, for a metal or an insulator. They leave out the longitudinal shift, anharmonicity and the rest of the zone, so they can't show that a crystal is stable. Against 15 or more crystals' measurements, r²SCAN's and HSE06's highest frequency was typically 2 or 3% off, more if soft. Our DFT code gives the force constants, or VASP the forces on displaced atoms, from which our own scripts take them. The scripts impose the crystal's symmetry and the acoustic sum rule, and find the modes."}, "notes": ["VASP calculated the vibrations at Γ from displacements in optB88-vdW, for the relaxed crystal, in its magnetic order and averaged over that order's domains."], "structure": {"cell": {"a": 4.133}, "sites": [["Rb", "1a", 0, 0, 0], ["Co", "1b", 0.5, 0.5, 0.5], ["F", "3c", 0, 0.5, 0.5]], "relaxed_in": "optB88-vdW", "starting_structure": "a calculated one from the Materials Cloud three-dimensional crystals database, as copied in the data set Massive Atomic Diversity"}, "values": {"lowest_optical_vibration_at_Γ_in_cm⁻¹": 125, "highest_vibration_at_Γ_without_the_longitudinal_shift_in_cm⁻¹": 367}, "notes_on_the_results": {"notes": ["Optical vibrations at Γ in cm⁻¹, each with the element that has the largest share of its kinetic energy: 125 (×3, 56% Rb), 191 (×3, 100% F), 220 (×3, 71% F), 367 (×3, 87% F). In a polar crystal these are the transverse frequencies.", "Each element's frequency in cm⁻¹, if one of its atoms moved in every primitive cell, all in step, with the other atoms held, as a root mean square over sites and directions: Rb 98, Co 189 and F 252. The root mean square of all the frequencies at Γ, with the three acoustic ones as zero, is 217 cm⁻¹."]}, "run_times": {"this_calculation": ["VASP, optB88-vdW forces in one displaced cell for Γ phonons, 4 runs (10 atoms, 320 k-points, spin-polarised): 8.2 to 15 min each on 16 vCPUs, summing to 49 min."]}}